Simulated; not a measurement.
{"property": "adsorption energy", "adsorbate": "iPrOH", "adsorbate_name": "isopropanol", "adsorbate_formula": "C3H8O", "surface": "bare bixbyite In₂O₃(111)", "series": ["Adsorption of water and the alcohols, ROH, on bare bixbyite In₂O₃(111), changing the group R", "Adsorption of iPrOH on bare oxides, changing the oxide", "Adsorption of iPrOH on bixbyite In₂O₃(111), changing how the surface is ended"], "definition": "The energy of the slab with one adsorbate, less those of the relaxed clean slab and the free adsorbate, so that a negative one means binding. It has no zero-point, thermal or spin–orbit term.", "method": "Plane-wave PAW DFT, with a dipole correction and Gaussian smearing of 0.01 eV, extrapolated to none. r²SCAN+rVV10 relaxed the slabs at a cutoff of 570 eV with the Γ point. rev-vdW-DF2, RPBE-D3, HSE06-D3 and ωB97M-V are self-consistent single points on those structures, at 510 eV (570 for ωB97M-V). D3 is the dftd3 library's, with zero damping for RPBE and Becke–Johnson damping for HSE06. The free adsorbate is in a box, at Γ, relaxed from a conformer that the learned potential OrbMol chose. The DFT code's cutoffs are the middle of a smooth edge, and its single points have its search for lower electronic states. The slab's runs have no spin, and that with the adsorbate was tested for a magnetic state.", "slab": "The slab was cut from the bulk crystal, with 3 trilayers, of which the lowest is held. Its back is bare and relaxed. Its cell has 72 O and 48 In, and one adsorbate on one side, which is 0.56 per nm².", "search": "The learned potential PET-MAD with D3 and another learned potential proposed poses from 240 starts and 48 further moves. DFT took a few steps in 10 trials, and went on to relax 4. The search was for the whole molecule, and didn't look for its reactions, whose products may lie much lower. Starts were put in contact, so a barrier may lie between the gas and a structure here.", "known_errors": "Against 25 measured energies of small molecules on bare MgO, TiO₂ and ZnO, r²SCAN+rVV10 passed our check. It missed them by 0.12 eV on average (20% of their mean), always binding too strongly, and changes between like cases by 0.08 eV (23%). The other methods' errors in the energies were 9% in rev-vdW-DF2, 17% in RPBE-D3, 24% in HSE06-D3 and 19% in ωB97M-V. In 76 adsorptions of molecules on silicon and, less often, its oxide and nitride, mostly weak ones, the mean differences from our values corrected to CCSD(T) were 8% (0.05 eV) for r²SCAN+rVV10, 10% for rev-vdW-DF2, 12% for ωB97M-V, 15% for RPBE-D3 and 17% for HSE06-D3. In 70 random cases, two searches that were at least as thorough as this one differed by over 0.05 eV in five (by up to 1.2 eV, or about 50%), and in a sixth only one of them found a minimum with the molecule whole. So a lower structure is missed in a few per cent or more. In 25 cases, 1.3 to 2 times the area moved the energy by 0.02 eV on average (1%), and 0.19 at most. In 27 cases on nine crystalline faces, a slab half as thick again moved it by 0.01 eV on average (1%) and 0.08 at most, but on rutile TiO₂(110) the thickness moved it by up to 0.3 eV (12%).", "adsorption_energy_eV": {"r²SCAN+rVV10": -1.33, "rev-vdW-DF2": -1.11, "RPBE-D3": -1.0, "HSE06-D3": -1.27, "ωB97M-V": -1.33}, "agreement": "The 5 functionals agree on the sign. They span 0.33 eV, or 25% of r²SCAN+rVV10's value.", "log10_of_the_desorption_rate_per_s": {"about": "Only an estimate, which takes the binding energy for the barrier. Its prefactor of 1e16 per second is assumed, and could be off by two or three powers of ten. Each 0.1 eV of error in the energy is about another, and r²SCAN+rVV10 mostly binds too strongly, so the true rate is probably higher, and may lie outside the range. A reaction may come first.", "150 °C": {"r²SCAN+rVV10": 0, "range_over_the_functionals": [0, 4]}, "300 °C": {"r²SCAN+rVV10": 4, "range_over_the_functionals": [4, 7]}}, "in_r²SCAN+rVV10": {"geometry": {"about": "A bond here is a distance within 0.4 Å of the sum of two covalent radii, or 0.3 Å with H.", "binding": "Its O is bonded to 1 In of the surface. It donates 1 hydrogen bond.", "bonds_to_the_surface": {"adsorbate O (which had bonds to 1 C and 1 H) to surface In (which had bonds to 5 O)": {"ang": [2.39], "bond_index_ICOBI": [0.24]}}, "hydrogen_bonds_ang": [{"adsorbate O–H···O": 1.77}], "height_of_its_lowest_O_over_the_outermost_O_ang": 0.93, "its_most_changed_bonds_free_and_adsorbed_ang": {"O–H": [[0.961, 0.996]], "C–O": [[1.432, 1.449]]}, "angles_free_and_adsorbed_deg": {"at its bonded O": [[108.0], [109.8]]}, "largest_move_in_the_slab_but_for_H_ang": {"In": 0.08}, "shortest_distance_to_its_periodic_images_ang": 10.5}, "parts_of_the_energy_eV": {"straining_the_slab": 0.1, "straining_the_adsorbate": 0.05, "joining_the_two_in_those_shapes": -1.48}, "rVV10's_term_within_the_whole_eV": -0.32, "bader_charges_e": {"net_on_the_adsorbate's_atoms": 0.02, "at_its_closest_bonds_before_and_after": {"adsorbate O (which had bonds to 1 C and 1 H)": [-1.11, -1.19], "surface In (which had bonds to 5 O)": [1.89, 1.94]}}, "dipole_of_the_free_adsorbate_debye": 1.6, "shift_of_the_vacuum_level_on_adsorption_eV": -0.46, "other_relaxed_structures": [{"binding": "Its O is bonded to 1 In of the surface. It donates 1 hydrogen bond.", "closest_bonds": ["adsorbate O (which had bonds to 1 C and 1 H) to surface In (which had bonds to 5 O), 2.39 Å"], "energy_from_the_same_zero_eV": -1.28}, {"binding": "Its O is near enough to the surface's In for a long or partial bond. It donates 1 hydrogen bond.", "closest_bonds": ["adsorbate O (which had bonds to 1 C and 1 H) to surface In (which had bonds to 5 O), 2.50 Å"], "energy_from_the_same_zero_eV": -1.25}], "structure": {"about": "In Å, from the slab's nearest atom, with z along the outward normal.", "cell_ang": [[14.324, 0.0, 0.0], [-7.162, 12.405, 0.0], [0.0, 0.0, 29.0]], "adsorbate": ["C -4.34 0.87 1.96", "C -2.91 0.42 2.18", "C -2.01 1.53 2.70", "O -2.42 -0.07 0.91", "H -4.38 1.76 1.32", "H -4.93 0.06 1.51", "H -4.82 1.14 2.91", "H -2.90 -0.43 2.88", "H -0.99 1.17 2.82", "H -2.00 2.37 2.00", "H -2.37 1.89 3.67", "H -1.45 -0.26 0.98"], "nearest_atoms_of_the_slab": ["O 0.00 0.00 0.00", "In -1.58 1.17 -0.95", "O -1.70 3.25 -0.37", "O -5.61 3.15 -0.49", "In -5.52 1.08 -1.13", "O -1.89 -0.72 -1.91", "In -0.04 -1.82 -1.17", "O -3.55 1.71 -1.66", "O -7.30 0.18 -0.53", "O -5.06 -1.14 -1.40", "In -3.63 3.88 -0.90", "In -3.31 -2.27 -1.33", "O -1.59 -3.17 -0.54", "In 1.74 0.99 -0.82"]}}, "orbital_levels_from_the_vacuum_eV": {"about": "A thin slab's edges differ from a thick crystal's, and may be those of either face. An empty level within 1.2 eV of the vacuum is left out.", "r²SCAN+rVV10": {"clean_slab_over_the_whole_zone": {"highest_filled": -6.5, "lowest_empty": -5.09}, "free_adsorbate": {"highest_filled": -6.49}, "with_the_adsorbate_on_the_mesh": {"highest_filled": -6.06, "lowest_empty": -4.61, "shares_of_those_on_the_adsorbate": [0.0, 0.01]}}, "HSE06": {"clean_slab_over_the_whole_zone": {"highest_filled": -7.18, "lowest_empty": -4.79}, "free_adsorbate": {"highest_filled": -7.42}, "with_the_adsorbate_on_the_mesh": {"highest_filled": -6.76, "lowest_empty": -4.33, "shares_of_those_on_the_adsorbate": [0.0, 0.01]}}}, "runs_below": "They are those on the slab with its adsorbate, and any that ran out of memory. The references' had like inputs, and are left out with their warnings. The first steps were stopped after six on purpose, which the DFT code can call a failure.", "run_times": ["relaxations with a learned potential, and not DFT (132 atoms): 36 s on one shared H100.", "search for poses with the learned potential PET-MAD-S 1.6.0 and D3 (132 atoms): 1,265 s on 16 vCPUs (Intel Xeon).", "r²SCAN+rVV10 first steps from several poses in the DFT code, 3 runs (132 atoms): 418 to 715 s each on 8 vCPUs (AMD EPYC, Intel Xeon).", "r²SCAN+rVV10 relaxation, 4 runs (132 atoms): 380 to 882 s each on 8 vCPUs (AMD EPYC, Intel Xeon).", "r²SCAN+rVV10 single point, 3 runs (132 atoms): 108 to 309 s each on 16 vCPUs (AMD EPYC, Intel Xeon).", "rev-vdW-DF2 and RPBE single points (132 atoms): 73 s on 8 vCPUs (AMD EPYC).", "HSE06 single point (132 atoms): 494 s on 8 vCPUs (AMD EPYC).", "run in the DFT code that needed more memory: 695 s on 8 vCPUs (AMD EPYC).", "ωB97M-V single point (132 atoms): 1,213 s on 16 vCPUs (Intel Xeon)."]}